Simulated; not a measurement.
{"material": "amorphous Hf₈₁La₁₉ oxide", "family": "amorphous high-κ oxides", "design": {"base": "Hf", "second": "La", "second_percent": 19, "third": null, "third_percent": 0, "fourth": null, "fourth_percent": 0, "nitrogen": 0}, "nominal_atomic_percent": {"Hf": 27.88, "La": 6.54, "O": 65.58}, "method": "One cell of this glass, which learned potentials quenched from the melt and DFT then relaxed. One cell's values scatter about the glass's. Springs kept the hot anions from pairing. So fast a quench leaves more disorder than a real glass has, and the composition may really crystallise or unmix. VASP then calculated the cells in r²SCAN+rVV10 at one k-point, without spin. A cell counts as relaxed if no force is over 0.15 eV/Å. A learned potential proposes how the ions follow a strain or a field, and directions in which it slides are pinned. That can leave one cell's modulus a fifth too high. The moduli are Voigt's averages, an upper bound. Neighbours are counted within 1.32 times the cation's usual distance to its three nearest anions, and their means are over the cations. The mean bond length averages each kind of bond's median. The formation energy is from the elements' crystals and molecules, whose runs had their own cutoff and k-meshes, with no correction. The electrons' responses are plain r²SCAN's. The spectrum is of independent electrons on a finer mesh, with the empty bands raised by HSE06's shift. Tauc's line is fitted where α is 30,000 to 200,000 per cm, and no gap is given where it ends well below the cells' lowest transitions. The index is at 633 nm, from ε∞ in a finite field, with that spectrum's dispersion.", "check_against_measurements": {"summary": "Against measurements on dense films and bulk glasses of oxides and oxynitrides, this method's mean error, and its root-mean-square error in a change, were: density 1% low and 5% (45 cases); Young's modulus 18% low and 21% (29 cases); index 1% high and 3% (34 cases); dielectric constant κ 3% low and 37% (76 cases); Tauc gap 13% low and 23% (31 cases, and 1 with no value). Over amorphous materials of all sorts, they were 1% high and 2% for 50 bond lengths, and 1% high and 13% for 53 coordination numbers. No formation energy or thermal conductivity was compared.", "properties": {"density": {"bar": "met", "least_change_taken_as_resolved": "12%"}, "Young's modulus": {"bar": "missed, with an error in a change of 21% (23% among films), against a bar of 11% and 64% for predicting no change", "least_change_taken_as_resolved": "26%"}, "refractive index": {"bar": "missed, with an error in a change of 4.1% among films, against a bar of 3.5% and 19% for predicting no change", "least_change_taken_as_resolved": "7%"}, "dielectric constant κ": {"bar": "missed, with an error in a change of 37% (45% among films), against a bar of 15% and 90% for predicting no change", "least_change_taken_as_resolved": "57%"}, "Tauc gap": {"bar": "missed, with an error in a change of 23%, against a bar of 9% and 39% for predicting no change", "least_change_taken_as_resolved": "26%"}, "mean bond length": {"bar": "missed, with an error in a change of 2.7% among films, against a bar of 2% and 22% for predicting no change", "least_change_taken_as_resolved": "4%"}, "mean coordination number": {"bar": "missed, with an error in a change of 13% (15% among films), against a bar of 10% and 69% for predicting no change", "least_change_taken_as_resolved": "17%"}}}, "atoms_in_the_cell": {"Hf": 27, "La": 6, "O": 63}, "density_g_per_cm3": 8.824, "youngs_modulus_gpa": 138.311, "mean_coordination": 6.515, "mean_bond_length_angstrom": 2.196, "formation_energy_ev_per_atom": -3.776, "static_dielectric_constant": 19.854, "refractive_index": 2.075, "tauc_gap_ev": 5.701, "bulk_modulus_gpa": 122.316, "shear_modulus_gpa": 52.729, "electronic_dielectric_constant": 4.186, "hse06_gap_between_levels_at_gamma_ev": 5.531, "failures": [], "structure_from_the_learned_potential": {"cubic_cell_side_angstrom": 10.796, "positions_angstrom": {"Hf": [[9.518, 0.036, 5.034], [1.6, 6.929, 1.62], [8.322, 2.623, 7.476], [10.745, 4.323, 1.559], [6.994, 9.069, 3.304], [7.724, 3.261, 1.048], [1.384, 3.708, 7.184], [3.737, 8.292, 3.95], [2.709, 3.083, 10.329], [7.264, 7.103, 6.137], [1.636, 2.193, 4.253], [1.497, 9.503, 10.134], [9.213, 8.264, 0.859], [3.394, 4.922, 3.554], [5.037, 0.828, 9.601], [4.256, 6.113, 6.411], [6.263, 0.009, 5.94], [6.454, 3.618, 4.277], [1.182, 10.017, 2.502], [5.756, 6.34, 1.587], [7.709, 0.294, 0.109], [4.443, 2.608, 6.692], [9.94, 3.702, 4.806], [2.271, 6.442, 9.241], [4.451, 8.908, 0.501], [8.765, 6.23, 3.439], [10.686, 1.433, 10.228]], "La": [[5.773, 4.563, 9.167], [4.574, 1.057, 2.608], [9.662, 5.649, 9.029], [0.699, 7.392, 5.876], [2.329, 10.516, 7.026], [8.891, 9.457, 8.158]], "O": [[7.621, 7.157, 1.99], [7.338, 5.5, 4.722], [10.09, 3.684, 6.947], [3.871, 1.786, 0.452], [2.215, 0.362, 3.793], [3.524, 10.098, 9.743], [10.515, 9.597, 6.237], [1.217, 2.676, 8.931], [8.993, 7.169, 7.136], [6.811, 10.59, 9.168], [4.716, 4.256, 5.281], [3.504, 7.152, 7.887], [5.477, 1.834, 5.019], [5.315, 4.823, 2.887], [8.72, 7.549, 9.975], [7.599, 10.732, 4.249], [3.262, 9.575, 2.029], [6.267, 2.732, 7.498], [1.306, 4.015, 5.189], [0.467, 8.604, 0.94], [2.852, 6.35, 4.911], [7.974, 4.247, 8.597], [8.144, 0.584, 6.637], [3.625, 6.662, 2.345], [6.622, 2.5, 2.6], [0.122, 2.946, 3.126], [5.405, 8.316, 2.317], [10.622, 1.65, 5.273], [1.08, 0.243, 0.714], [5.209, 9.895, 4.289], [0.868, 5.774, 10.768], [5.32, 7.228, 10.676], [2.716, 8.887, 5.605], [9.432, 10.057, 10.421], [6.865, 9.01, 6.654], [8.27, 7.991, 4.433], [5.615, 10.598, 0.648], [6.609, 4.858, 0.505], [9.159, 1.541, 8.936], [8.8, 4.252, 2.82], [10.209, 10.148, 3.307], [4.022, 2.431, 8.82], [3.422, 4.915, 10.164], [3.378, 4.386, 7.34], [4.689, 0.462, 7.257], [2.685, 7.8, 0.002], [9.05, 1.669, 0.837], [2.48, 1.976, 6.247], [10.201, 6.571, 1.985], [0.991, 8.123, 8.752], [1.654, 5.087, 2.467], [0.962, 2.894, 0.58], [5.265, 7.32, 5.022], [8.115, 2.996, 5.329], [1.552, 8.123, 3.334], [6.597, 2.107, 10.523], [10.179, 5.743, 4.759], [1.036, 5.61, 7.802], [7.894, 9.68, 1.622], [9.314, 4.26, 0.192], [3.214, 2.911, 3.263], [6.065, 6.008, 7.32], [0.786, 0.067, 8.864]]}}, "structure_relaxed_by_dft": {"cubic_cell_side_angstrom": 10.782, "positions_angstrom": {"Hf": [[9.489, 0.075, 5.028], [1.593, 6.918, 1.614], [8.305, 2.624, 7.466], [10.736, 4.304, 1.559], [6.965, 9.034, 3.314], [7.713, 3.247, 1.044], [1.38, 3.711, 7.174], [3.722, 8.277, 3.939], [2.721, 3.066, 10.323], [7.272, 7.08, 6.127], [1.646, 2.18, 4.261], [1.487, 9.501, 10.121], [9.2, 8.257, 0.87], [3.376, 4.91, 3.558], [5.041, 0.829, 9.57], [4.255, 6.114, 6.4], [6.245, 10.78, 5.936], [6.437, 3.597, 4.28], [1.176, 10.011, 2.495], [5.727, 6.33, 1.584], [7.698, 0.282, 0.119], [4.426, 2.614, 6.691], [9.934, 3.708, 4.803], [2.276, 6.442, 9.234], [4.441, 8.896, 0.479], [8.754, 6.208, 3.418], [10.67, 1.453, 10.219]], "La": [[5.755, 4.576, 9.165], [4.557, 1.033, 2.61], [9.658, 5.638, 9.011], [0.677, 7.399, 5.896], [2.327, 10.494, 7.043], [8.881, 9.455, 8.15]], "O": [[7.596, 7.14, 1.995], [7.358, 5.46, 4.737], [10.084, 3.683, 6.938], [3.877, 1.765, 0.448], [2.237, 0.354, 3.789], [3.507, 10.094, 9.711], [10.481, 9.608, 6.216], [1.221, 2.684, 8.921], [9.003, 7.158, 7.125], [6.81, 10.573, 9.145], [4.688, 4.253, 5.276], [3.53, 7.141, 7.896], [5.465, 1.828, 5.022], [5.313, 4.822, 2.904], [8.717, 7.534, 9.973], [7.573, 10.7, 4.248], [3.25, 9.566, 2.0], [6.255, 2.731, 7.489], [1.34, 4.018, 5.174], [0.467, 8.604, 0.944], [2.852, 6.356, 4.906], [7.962, 4.245, 8.58], [8.121, 0.588, 6.628], [3.61, 6.644, 2.338], [6.604, 2.494, 2.598], [0.13, 2.939, 3.134], [5.376, 8.301, 2.296], [10.627, 1.665, 5.285], [1.07, 0.254, 0.709], [5.19, 9.882, 4.281], [0.862, 5.783, 10.742], [5.285, 7.198, 10.646], [2.717, 8.875, 5.607], [9.419, 10.04, 10.421], [6.855, 8.986, 6.633], [8.265, 7.958, 4.422], [5.619, 10.57, 0.623], [6.605, 4.85, 0.518], [9.137, 1.545, 8.932], [8.796, 4.237, 2.801], [10.194, 10.165, 3.305], [4.023, 2.446, 8.81], [3.408, 4.911, 10.183], [3.379, 4.396, 7.344], [4.684, 0.469, 7.264], [2.673, 7.797, 10.78], [9.042, 1.656, 0.848], [2.475, 1.978, 6.25], [10.188, 6.572, 1.974], [1.013, 8.134, 8.703], [1.645, 5.078, 2.461], [0.979, 2.89, 0.588], [5.277, 7.308, 4.989], [8.117, 2.962, 5.312], [1.553, 8.124, 3.323], [6.595, 2.103, 10.504], [10.188, 5.742, 4.733], [1.038, 5.616, 7.789], [7.87, 9.656, 1.637], [9.319, 4.218, 0.172], [3.214, 2.901, 3.247], [6.061, 5.997, 7.299], [0.761, 0.075, 8.855]]}}, "run_times": ["melt and quench on the learned potential PET-MAD-S 1.6 (with VASP's single points, to correct its pressure), 6 runs (96 to 104 atoms): 5,334 to 9,306 s each on 4 vCPUs (AMD EPYC, Intel Xeon).", "r²SCAN+rVV10 relaxation in VASP, 6 runs (96 to 104 atoms): 430 to 1,486 s each on 16 vCPUs (AMD EPYC, Intel Xeon).", "r²SCAN response to a field in VASP, 4 runs (96 to 104 atoms): 1,646 to 3,503 s each on 16 vCPUs (AMD EPYC, Intel Xeon).", "r²SCAN+rVV10 force constants in VASP, 4 runs (96 to 104 atoms): 482 to 1,218 s each on 16 vCPUs (AMD EPYC, Intel Xeon).", "r²SCAN+rVV10 elastic constants in VASP, 6 runs (96 to 104 atoms): 1,103 to 2,516 s each on 16 vCPUs (AMD EPYC, Intel Xeon).", "HSE06 levels in VASP, 4 runs (96 to 104 atoms): 195 to 534 s each on 16 vCPUs (AMD EPYC, Intel Xeon).", "r²SCAN optical spectrum in VASP, 4 runs (96 to 104 atoms): 1,077 to 1,376 s each on 16 vCPUs (AMD EPYC)."]}